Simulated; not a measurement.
{"property": "capture of carriers at a defect's level", "host": "zinc-blende GaAs", "formula": "GaAs", "space_group": "F-43m", "defect": "Au on a site of Ga", "symbol": "Au_Ga", "level": "(0/-1)", "series": ["Capture at the levels of Au_Ga in zinc-blende GaAs", "Capture at the (0/-1) level of Au_Ga in zinc-blende GaAs, alone and with a neighbouring defect", "Capture at the (0/-1) level of defects on a site of Ga in zinc-blende GaAs", "Capture at the (0/-1) level of Au on a cation's site, in several hosts"], "method": "Every value is calculated by DFT, and not measured, in our plane-wave PAW DFT code. Each is under its method's name: the screened hybrid HSE06; DD-r²SCAN, which is r²SCAN with a share of 1/ε∞ = 0.086 of unscreened exact exchange; the middle-range hybrid HISS; or plain r²SCAN, whose gap is too narrow. The cell has 216 sites, on r²SCAN's lattice, with one mean-value k-point and smooth cutoffs centred on 330 eV (HSE06 and HISS) and 420 eV (DD-r²SCAN and r²SCAN). The defect's runs and the band edges take large frozen cores for As. Each charge's start came from a search of many sites, shapes and spins in r²SCAN and HSE06. HSE06 relaxed those starts. To find two states that a downhill path joins, one charge's structure is then given the other charge and relaxed. Each method relaxed both states at those spins, and followed each along the line through the minima, with closed shells kept unpolarised. Lower electronic states were searched for at both minima's structures, and not at the other points. The points take a looser SCF tolerance than the default, which moved a test's energy by under 0.2 meV. Where the carrier leaves its orbital on the defect, the difference of the two curves is extended as a straight line. Levels have Kumagai and Oba's correction (Phys. Rev. B 89, 195205), and count from that method's own band edges. The ions beyond the cell are added, as a second vibration that a point charge displaces, to the relaxation energies, Huang–Rhys factors, light, barriers and cross-sections. Cross-sections follow Alkauskas, Yan and Van de Walle (Phys. Rev. B 90, 075202), on each method's anharmonic curves. All take HSE06's electron–phonon coupling with the bands within 26 meV of the edge, uncorrected for the cell's charge, and a point charge's Sommerfeld factor at HSE06's harmonic mean mass. That analysis is by our own code. There is no spin–orbit coupling, dispersion term, vibrational entropy or narrowing of the gap by vibrations.", "lab_check": {"result": "This kind missed most of the marks that were set before it was compared with measurements. Only its levels passed. The figures are HSE06's, mostly for Si, Ge and GaN, and no gate oxide or silicon nitride was checked.", "levels": "Passed in HSE06 and DD-r²SCAN, and missed in the other two. 55 of 57 were found, and missed by 0.13 eV on average (10% of the gap), and by up to 0.67. DD-r²SCAN's missed by 0.13, HISS's by 0.18 and r²SCAN's by 0.28. Differences within a host missed by 0.14 eV, which is 90% of their mean size, though those over 0.2 eV had the right sign in 93% of pairs. The only three in oxides (Ga₂O₃ and ZnO) were all about 0.4 eV too shallow (34 to 71% of their depth). HSE06's gaps of GaN and AlN are 8% too narrow, and the other hybrids' 5 to 16% too wide. Oxides' gaps may be further off.", "relaxation_energies": "Missed. 20 were too large by 0.17 eV on average (53% of the measured mean), as an offset and not a factor, and the other hybrids' were larger still. In GaN about 0.07 eV of that comes from how the measured ones are defined. Changes within a host were good to 28%, and those over 0.1 eV had the right sign in 96% of pairs. Ten phonon energies were 37% too low, largely as they leave out the ions beyond the cell.", "light": "Missed. All 16 energies were too low, by 0.45 eV on average (17%; DD-r²SCAN's missed by 12% and HISS's by 11%) and by up to 1.3 in ZnO, though changes over 0.2 eV within a host all had the right sign. Ten widths in GaN were within 11% on average, but their order was unreliable.", "cross_sections": "Missed badly. 30 of 44 got a value. The 16 that release under three times their relaxation energy were off by a median factor of 10, and by up to 10⁵. The other 14 were off by a median factor of about 6,000, and by up to 10¹⁰ or more, nearly all too low, as were all 7 at attractive centres.", "barriers": "Missed. The cross-sections' own had a value for only 11, which missed by 0.02 eV on average, or as much as their size. Of the 16 classical barriers on the curves, 8 were under 0.1 eV, and the rest were 0.12 to 2.3 eV. So a high barrier or a small cross-section here doesn't show that the real capture is slow."}, "known_error": "A random sample, of 69 levels of 25 defects, was repeated in HSE06 in a cell about twice as large, at one k-point. In gaps over 2 eV the levels moved by 0.3% of the gap on average, the relaxation energies by 1.5% of their mean and the barriers by 5% of theirs. In narrower gaps those were 1.3%, 7% and 27%, the last mostly in a few cases. Cross-sections typically moved under twofold, but at worst by over 10⁵ (in Ge). By the later, fuller set of those repeats, about one in nine distances between the minima, and one in seven Huang–Rhys factors, moved by 10% or more. Searching 26 crossings in all coordinates changed their barriers by about 20% of their mean, and lowered 5 by over 0.1 eV. In a small cell, VASP's HSE06 repeated 172 sums of the two relaxation energies to 0.3% of their mean in the wider gaps, and to 0.5% in the narrower. In one more it ended in another electronic state, and was 55% higher. A barrier that rests on an extended curve is rough. Searching 47 defects again, with three times the random moves, found a state that was over 0.1 eV lower at 5 of their 154 stable charges (3%), all in oxides.", "definitions": "Q is the mass-weighted distance along the straight line from the higher charge's minimum (x = 0) to the lower's (x = 1). A charge's relaxation energy is its energy at the other's structure above its own minimum. Its phonon energy is from the cell's curvature along Q about that minimum, and its Huang–Rhys factor counts the phonons in its relaxation. A barrier on the curves is the least classical energy at which the two states meet, with the carrier at its band's edge. Tunnelling or a crossing off the line can make a real activation energy far lower, and a repulsive centre's field adds to it. Marcus's is (released − λ)²/4λ, for the mean relaxation energy λ, where the two are within twofold. A capture is inverted if it releases more than the final charge's relaxation energy. Light's energies are vertical ones, between the level and that band's edge. They're given where they lie in the gap and both charges keep the carrier on the defect, and don't show that it glows. A width is at half height, for a Gaussian. It takes one vibration along the line for all those in the cell, and so is narrower than they would give wherever soft and stiff ones both take part. A cross-section is for direct capture by many phonons alone, into one final structure, and is the coefficient over √(3kT/m), with the density-of-states mass. It leaves out capture through excited or hydrogen-like states, other vibrations, Auger capture and light, so a real one can be far larger. The carrier is taken to be in its band, though many oxides trap holes by themselves. A host's atom between the sites, with an empty site beside it, has sometimes just swung aside by about 1 Å, with its bonds whole. A small v is a vacancy.", "notes_with_values_in_HSE06_unless_they_name_another_method": ["Some of these results are doubtful; see the notes after them."], "band_gap_eV": {"HSE06": 1.35, "DD-r²SCAN": 1.35, "HISS": 1.72, "r²SCAN": 0.96}, "level_above_valence_band_eV": {"HSE06": 0.41, "DD-r²SCAN": 0.45, "HISS": 0.49, "r²SCAN": 0.32}, "distance_between_the_minima_u½Å": {"HSE06": 2.61, "DD-r²SCAN": 2.49, "HISS": 2.68, "r²SCAN": 2.29}, "longest_move_of_an_atom_Å": {"HSE06": 0.09, "DD-r²SCAN": 0.09, "HISS": 0.11, "r²SCAN": 0.08}, "part_of_each_relaxation_energy_from_ions_beyond_the_cell_eV": 0.01, "states": [{"charge": 0, "net_spin_μB": 2, "structure_in_HSE06": "One Au lies on a 4-fold site of Ga, with 4 As at 2.47 to 2.52 Å.", "relaxation_energy_eV": {"HSE06": 0.11, "DD-r²SCAN": 0.1, "HISS": 0.13, "r²SCAN": 0.08}, "phonon_energy_meV": {"HSE06": 11, "DD-r²SCAN": 11, "HISS": 12, "r²SCAN": 11}, "Huang_Rhys_factor": {"HSE06": 9.2, "DD-r²SCAN": 8.4, "HISS": 11.0, "r²SCAN": 6.9}}, {"charge": -1, "net_spin_μB": 1, "structure_in_HSE06": "One Au lies on a 4-fold site of Ga, with 4 As at 2.49 to 2.53 Å.", "relaxation_energy_eV": {"HSE06": 0.12, "DD-r²SCAN": 0.11, "HISS": 0.14, "r²SCAN": 0.09}, "phonon_energy_meV": {"HSE06": 11, "DD-r²SCAN": 11, "HISS": 12, "r²SCAN": 11}, "Huang_Rhys_factor": {"HSE06": 9.4, "DD-r²SCAN": 8.7, "HISS": 11.0, "r²SCAN": 7.2}}], "electron_capture": {"reaction": "Au_Ga(0) + e⁻ → Au_Ga(-1)", "centre": "neutral", "energy_released_eV": {"HSE06": 0.94, "DD-r²SCAN": 0.9, "HISS": 1.23, "r²SCAN": 0.64}, "barrier_rests_on_an_extended_curve_in": "HSE06, DD-r²SCAN, HISS and r²SCAN", "barrier_on_the_curves_eV": {"HSE06": 1.44, "DD-r²SCAN": 1.41, "HISS": 2.01, "r²SCAN": 0.86}, "Marcus's_barrier_eV": {"HSE06": 1.52, "DD-r²SCAN": 1.49, "HISS": 2.19, "r²SCAN": 0.88}, "emitted_light_eV": {"HSE06": 0.83, "DD-r²SCAN": 0.79, "HISS": 1.09, "r²SCAN": 0.55}, "its_width_at_0_K_eV": {"HSE06": 0.1, "DD-r²SCAN": 0.09, "HISS": 0.1, "r²SCAN": 0.09}, "absorbed_light_that_frees_the_carrier_eV": {"HSE06": 1.05, "DD-r²SCAN": 1.0, "HISS": 1.36, "r²SCAN": 0.72}, "doubts_on_the_cross_section": "In HSE06 the capture releases over three times its relaxation energy, where one vibration gives far too little, and other routes usually take over.", "direct_multiphonon_cross_section_at_300_K_cm²": {"HSE06": "under 1e-24", "DD-r²SCAN": "under 1e-24", "HISS": "under 1e-24", "r²SCAN": "under 1e-24"}, "in_HSE06": {"coupling_eV_per_u½Å": 0.0004, "coupling_taken_at": "Au_Ga(-1)", "Sommerfeld_factor_at_300_K": 1.0}}, "hole_capture": {"reaction": "Au_Ga(-1) + h⁺ → Au_Ga(0)", "centre": "attractive", "energy_released_eV": {"HSE06": 0.41, "DD-r²SCAN": 0.45, "HISS": 0.49, "r²SCAN": 0.32}, "barrier_rests_on_an_extended_curve_in": "HSE06, DD-r²SCAN, HISS and r²SCAN", "barrier_on_the_curves_eV": {"HSE06": 0.21, "DD-r²SCAN": 0.32, "HISS": 0.25, "r²SCAN": 0.18}, "Marcus's_barrier_eV": {"HSE06": 0.19, "DD-r²SCAN": 0.28, "HISS": 0.23, "r²SCAN": 0.16}, "emitted_light_eV": {"HSE06": 0.3, "DD-r²SCAN": 0.35, "HISS": 0.35, "r²SCAN": 0.23}, "its_width_at_0_K_eV": {"HSE06": 0.09, "DD-r²SCAN": 0.09, "HISS": 0.1, "r²SCAN": 0.08}, "absorbed_light_that_frees_the_carrier_eV": {"HSE06": 0.52, "DD-r²SCAN": 0.56, "HISS": 0.63, "r²SCAN": 0.41}, "doubts_on_the_cross_section": "In HSE06 the capture releases over three times its relaxation energy, where one vibration gives far too little, and other routes usually take over. The coupling is that of one of several orbitals of nearly the same energy, so the carrier's own may differ. An attractive centre often captures much faster through its hydrogen-like states.", "direct_multiphonon_cross_section_at_300_K_cm²": {"HSE06": 3.7e-16, "DD-r²SCAN": 2.3e-17, "HISS": 1.1e-16, "r²SCAN": 1.1e-15}, "its_range_among_the_hybrids_in_decades": 1.2, "in_HSE06": {"coupling_eV_per_u½Å": 0.014, "coupling_taken_at": "Au_Ga(0)", "Sommerfeld_factor_at_300_K": 4.5, "coefficient_at_300_K_cm³_per_s": 5.7e-09, "cross_section_cm²": {"150 K": 2e-17, "450 K": 1.7e-15}, "its_activation_energy_near_300_K_eV": 0.11}}, "agreement_between_methods": {"the_level_lies": {"in the gap's lower half": "HSE06, DD-r²SCAN, HISS and r²SCAN"}, "the_lower_barrier_on_the_curves_is": {"the hole's": "HSE06, DD-r²SCAN, HISS and r²SCAN"}, "the_electron's_capture_is": {"inverted": "HSE06, DD-r²SCAN, HISS and r²SCAN"}, "the_hole's_capture_is": {"inverted": "HSE06, DD-r²SCAN, HISS and r²SCAN"}, "range_of_λ_among_the_hybrids_as_percent_of_its_mean": 26}, "atoms_in_HSE06": {"orbital_that_takes_the_carrier": "By Löwdin's projections at x = 0.5 and one k-point, which can make like atoms differ, it has 21% on As2 (mostly p), 18% on As4 (mostly p) and 12% on Au1 (mostly d), and 15% on the half of the atoms that is furthest from the defect.", "bonds_and_near_distances_that_change_most_Å_from_0_to_-1": ["Ga1–As2 2.456 → 2.407", "Ga2–As4 2.456 → 2.408", "As2–Au1 2.523 → 2.489", "As4–Au1 2.524 → 2.490", "As1–Au1 2.470 → 2.495", "Ga1–As5 2.468 → 2.445"], "columns": "atom | place at x = 0, in Å from the defect's middle | move to x = 1, in Å | moments at x = 0 and 1, in μB | Bader charges likewise", "nearest_atoms": ["Au1 | 0.00 0.00 0.00 | 0.01 -0.02 0.09 | 0.34 0.20 | -0.26 -0.28", "As1 | -1.42 1.43 -1.43 | 0.03 -0.03 0.02 | 0.04 0.01 | -0.64 -0.64", "As2 | -1.34 -1.51 1.51 | -0.05 -0.04 -0.05 | 0.24 0.06 | -0.54 -0.61", "As3 | 1.51 -1.51 -1.34 | -0.01 0.03 0.01 | 0.24 0.23 | -0.54 -0.52", "As4 | 1.51 1.34 1.51 | 0.05 0.04 -0.06 | 0.24 0.08 | -0.54 -0.60", "Ga1 | -2.77 -2.87 0.05 | -0.05 -0.04 0.04 | 0.02 0.00 | 0.80 0.81", "Ga2 | 2.87 2.77 0.05 | 0.05 0.05 0.03 | 0.02 0.00 | 0.80 0.81", "As5 | -4.19 -4.30 1.47 | -0.04 -0.04 0.01 | 0.04 0.00 | -0.80 -0.82"]}, "curves_in_HSE06": {"columns": "x | Q in u½Å | the cell's energy in eV above its own minimum, of Au_Ga(0) | of Au_Ga(-1). Brackets mark a point that the curve leaves out, as one charge's electrons are changing their state there or before it, and a dash one that wasn't obtained.", "points": ["-5.33 | -13.89 | 2.575 | –", "-3.82 | -9.95 | 1.381 | –", "-2.46 | -6.41 | 0.591 | –", "-1.19 | -3.10 | 0.141 | (0.273)", "0.00 | 0.00 | 0.000 | 0.100", "0.25 | 0.65 | 0.006 | 0.056", "0.50 | 1.30 | 0.025 | 0.025", "0.75 | 1.96 | 0.055 | 0.006", "1.00 | 2.61 | 0.097 | 0.000", "2.18 | 5.68 | (0.413) | 0.142", "3.41 | 8.90 | – | 0.605", "4.65 | 12.13 | – | 1.405", "5.94 | 15.50 | – | 2.602"]}, "host_crystal": {"primitive_cell_Å": ["2.8340 -2.8341 0.0000", "-2.8340 0.0000 -2.8340", "2.8340 2.8341 0.0000"], "supercell_matrix": [[3, 6, 3], [3, 0, 3], [3, 0, -3]], "nearest_image_Å": 17, "means_over_directions_in_r²SCAN": {"optical_permittivity": 11.67, "static_permittivity": 13.6, "mean_longitudinal_optical_phonon_meV": 36}, "masses_of_one_band_and_valley_in_HSE06": {"electron": {"density_of_states": 0.061, "harmonic_mean": 0.061}, "hole": {"density_of_states": 0.58, "harmonic_mean": 0.13}}}, "notes_on_the_results": {"notes_with_values_in_HSE06_unless_they_name_another_method": ["In the search for starts Au_Ga(0) had another spin within 0.1 eV, so its spin is undecided.", "In this host bonds that should be equal can come out slightly unequal. "]}, "run_times": ["HSE06 relaxation and search for lower electronic states in our DFT code, 3 runs (216 atoms): 35 to 55 s each on one H100.", "HSE06 in our DFT code: both charges' relaxations, the points of both curves, and the searches for lower electronic states (216 atoms): 462 s on one H100.", "HSE06 relaxation of the perfect supercell, and band edges in the primitive cell, in our DFT code (216 atoms): 11 s on one H200.", "HSE06 electron–phonon couplings with the band edges in our DFT code (216 atoms): 321 s on one H100.", "DD-r²SCAN in our DFT code: both charges' relaxations, the points of both curves, and the searches for lower electronic states (216 atoms): 624 s on one H100.", "DD-r²SCAN relaxation of the perfect supercell, and band edges in the primitive cell, in our DFT code (216 atoms): 17 s on one H200.", "HISS in our DFT code: both charges' relaxations, the points of both curves, and the searches for lower electronic states (216 atoms): 604 s on one H100.", "HISS relaxation of the perfect supercell, and band edges in the primitive cell, in our DFT code (216 atoms): 22 s on one H200.", "r²SCAN in our DFT code: both charges' relaxations, the points of both curves, and the searches for lower electronic states (216 atoms): 3,813 s on 32 vCPUs (AMD EPYC 9755).", "r²SCAN relaxation of the perfect supercell, and band edges in the primitive cell, in our DFT code (216 atoms): 30 s on 32 vCPUs (AMD EPYC)."]}